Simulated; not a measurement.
{"formula": "NdCuOTe", "space_group": "P4/nmm", "property": "elastic stiffness", "method": {"name": "r²SCAN, from the stresses under small strains with the atoms relaxed, at 0 K", "program": "our DFT code", "known_error": "In our tests of r²SCAN on semiconductors and insulators without moments, the bulk modulus was typically 6% from the measured one (167 crystals), and the shear modulus 4%, mostly too high (57)."}, "notes": ["The values leave out spin–orbit coupling.", "The remaining notes are on the crystal's structure and ground state.", "Nd is calculated as trivalent, with its 4f electrons held in the core, so their moment and levels are left out. Its PAW file is pslibrary's, regenerated with an added f projector that was set by agreement with VASP.", "r²SCAN puts Cu's and Ag's filled d levels too high, so such a compound's gap is typically 0.6 to 1.1 eV too narrow, and can close.", "With spin–orbit coupling a gap in r²SCAN is usually too narrow, so it needn't be nearer the real one than the gap without.", "The ground state's values with spin–orbit coupling are our DFT code's without it, plus the changes that VASP finds in r²SCAN, since our DFT code can't add it with our PAW files that hold 4f electrons in the core."], "caution": "Some of these results are doubtful; see the notes after them.", "structure": {"origin_choice": 2, "cell": {"a": 4.111, "c": 9.396}, "sites": [["Nd", "2c", 0.25, 0.25, 0.3771], ["Cu", "2a", 0.75, 0.25, 0], ["O", "2b", 0.75, 0.25, 0.5], ["Te", "2c", 0.25, 0.25, 0.8223]], "relaxed_in": "r²SCAN", "starting_structure": "a calculated one from the Materials Project"}, "values": {"bulk_modulus_GPa": null, "shear_modulus_GPa": null, "young_modulus_GPa": null, "poisson_ratio": null, "elastically_stable": null, "elastic_constants_GPa": null, "density_g_per_cm3": 7.35}, "ground_state": {"method": "r²SCAN", "program": "our DFT code", "energy_above_hull_meV_per_atom": 23, "magnetic_order_without_4f_moments": "none"}, "notes_on_the_results": {"notes": ["Two cells with opposite strains lie on average 0.11 meV per atom lower than they would if their stress were linear in the strain, so the stresses give no reliable elastic constants. That happens where the structure is a shallow saddle at 0 K, so that a small strain of either sign tips its atoms off their places.", "A linear fit to the stresses all the same gives, in GPa, C₁₁ = 159, C₁₂ = 43.3, C₁₃ = 52.3, C₃₃ = 92.6, C₄₄ = −7.2, C₆₆ = 37.1 (atoms relaxed under strains of about 1%, x along a and y in the plane of a and b). By those the crystal would be mechanically unstable. These numbers may be far off, and don't count as results.", "The remaining notes are on the crystal's structure and ground state.", "The ground state's band edges weren't searched for again with spin–orbit coupling, so its gap with that may be too wide."]}, "run_times": {"this_property": ["Our DFT code, r²SCAN relaxation in a fixed cell for the elastic constants, 2 runs (8 atoms, 147 k-points, 5 steps): 16 to 20 s each on 16 vCPUs (AMD EPYC).", "Our DFT code, r²SCAN relaxation in a fixed cell for the elastic constants, 3 runs (8 atoms, 147 k-points, 3 steps): 21 to 34 s each on 4 vCPUs (AMD EPYC), summing to 88 s.", "Together these used 15 vCPU-minutes."]}}